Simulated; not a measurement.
{"formula": "Sr2GeSe2S2", "space_group": "Ama2", "property": "phonon spectrum", "method": {"name": "harmonic phonons by finite displacements in r²SCAN+rVV10", "program": "The DFT code for the forces and phonopy 4.13 for the dynamical matrices, with our own scripts for the force constants, their interpolation and the sums", "known_error": "In our tests of r²SCAN on insulators without moments, the highest optical frequency at Γ, without any longitudinal shift, was typically 1.3% from the measured one (91 crystals) and the entropy at 298 K 1.2% (62), with nine in ten within about 6 and 4%, but one soft polar mode was 30% too low. Those tests had phonopy's usual interpolation, and not this one, which hasn't been tested against measurement. It's least sure for the softest sound waves, which it can make too stiff or too soft, and so for the displacements, above all in layers, chains or molecules."}, "notes": ["The force constants are from frozen waves at 6 distinct wavevectors, on a superlattice that is at least 12 Å across.", "The LO–TO splitting is from Born charges and ε∞ found by perturbation theory with r²SCAN.", "The optical frequencies at Γ are without the shift of the longitudinal modes.", "The sums over the modes are given whether or not the crystal survives to each temperature, and leave out anharmonicity and thermal expansion.", "An instability between the calculated wavevectors could be missed, as could a weak one to a uniform strain.", "The Debye temperature is that of a Debye spectrum with the same mean frequency, and can lie far from the usual one, which rests on the sound waves.", "Wavevectors q are in the reciprocal axes of the conventional cell. After ≡ comes the shortest equivalent one.", "The remaining notes are on the crystal's structure and ground state.", "The gap in r²SCAN+rVV10 is typically 20 to 30% too narrow, by our tests."], "structure": {"cell": {"a": 10.034, "b": 10.278, "c": 7.245}, "sites": [["Sr", "4a", 0, 0, 0], ["Sr", "4b", 0.25, 0.1815, 0.4553], ["Ge", "4b", 0.25, 0.2818, 0.9604], ["Se", "8c", 0.0583, 0.2917, 0.1479], ["S", "4b", 0.25, 0.0867, 0.8275], ["S", "4b", 0.25, 0.4295, 0.7341]], "relaxed_in": "r²SCAN+rVV10", "starting_structure": "a calculated one, made by putting other elements into a structure from the Materials Project or the Crystallography Open Database and relaxing it with the learned potential PET-OMat"}, "values": {"has_imaginary_modes": false, "highest_frequency_cm-1": 392, "optical_frequencies_at_gamma_cm-1": [55, 59, 64, 67, 72, 79, 82, 84, 89, 91, 109, 110, 110, 114, 120, 121, 129, 133, 143, 145, 146, 151, 152, 187, 189, 190, 193, 230, 239, 247, 248, 267, 279, 279, 300, 365, 366, 371, 373], "highest_longitudinal_frequency_at_gamma_cm-1": 392, "frequencies_at_zone_boundary_cm-1": {"q = (1/2, 0, 0)": [36, 36, 40, 40, 55, 55, 78, 78, 79, 79, 81, 81, 97, 97, 113, 113, 119, 119, 127, 127, 136, 136, 145, 145, 149, 149, 188, 188, 194, 194, 244, 244, 250, 250, 271, 271, 303, 303, 366, 366, 372, 372], "q = (1/2, 1/2, 1/2)": [38, 50, 56, 56, 61, 67, 69, 72, 81, 89, 92, 94, 98, 99, 106, 110, 114, 114, 117, 127, 133, 143, 143, 149, 153, 155, 188, 190, 196, 200, 233, 236, 251, 251, 271, 274, 290, 290, 366, 372, 374, 385], "q = (0, 1/2, 1/2)": [39, 45, 55, 58, 65, 66, 67, 81, 82, 86, 86, 94, 96, 98, 102, 108, 112, 115, 120, 126, 127, 137, 144, 152, 155, 166, 189, 190, 193, 201, 231, 238, 248, 250, 274, 279, 287, 289, 366, 372, 374, 388], "q = (0, 0, 1) ≡ (0, 1, 0)": [43, 54, 59, 63, 69, 70, 76, 76, 81, 85, 86, 92, 95, 101, 102, 105, 111, 124, 127, 127, 129, 131, 142, 145, 155, 169, 191, 194, 199, 200, 232, 239, 248, 254, 271, 274, 281, 296, 370, 371, 381, 386], "q = (1/2, 0, 1) ≡ (1/2, 1, 0)": [54, 54, 60, 60, 69, 69, 74, 74, 83, 83, 89, 89, 92, 92, 109, 109, 116, 116, 129, 129, 134, 134, 145, 145, 155, 155, 195, 195, 199, 199, 236, 236, 253, 253, 268, 268, 292, 292, 370, 370, 384, 384]}, "dispersion_cm-1": {"(ζ, 0, 0)": {"ζ = 0": [0, 0, 0, 59, 61, 64, 67, 72, 79, 82, 84, 89, 91, 110, 110, 113, 120, 120, 121, 129, 134, 143, 145, 146, 151, 152, 189, 189, 190, 193, 230, 247, 247, 259, 267, 279, 300, 305, 365, 366, 371, 373], "ζ = 1/4*": [19, 21, 32, 51, 54, 65, 70, 74, 79, 81, 84, 88, 91, 105, 112, 114, 118, 121, 123, 128, 135, 141, 144, 146, 150, 150, 189, 189, 192, 194, 235, 246, 248, 256, 268, 276, 301, 304, 365, 366, 371, 372], "ζ = 1/2": [36, 36, 40, 40, 55, 55, 78, 78, 79, 79, 81, 81, 97, 97, 113, 113, 119, 119, 127, 127, 136, 136, 145, 145, 149, 149, 188, 188, 194, 194, 244, 244, 250, 250, 271, 271, 303, 303, 366, 366, 372, 372]}, "(0, ζ, 0)": {"ζ = 0": [0, 0, 0, 55, 59, 64, 67, 73, 79, 84, 89, 89, 91, 109, 110, 114, 118, 120, 129, 131, 133, 143, 145, 146, 151, 152, 187, 190, 193, 202, 230, 239, 247, 253, 267, 279, 281, 300, 365, 368, 373, 392], "ζ = 1/2*": [34, 35, 56, 57, 61, 64, 66, 71, 77, 78, 85, 94, 94, 104, 108, 114, 120, 121, 125, 131, 131, 137, 145, 148, 150, 160, 189, 193, 195, 200, 231, 239, 247, 253, 268, 278, 281, 297, 367, 370, 377, 389], "ζ = 1": [43, 54, 59, 63, 69, 70, 76, 76, 81, 85, 86, 92, 95, 101, 102, 105, 111, 124, 127, 127, 129, 131, 142, 145, 155, 169, 191, 194, 199, 200, 232, 239, 248, 254, 271, 274, 281, 296, 370, 371, 381, 386]}, "(0, 0, ζ)": {"ζ = 0": [0, 0, 0, 55, 59, 64, 67, 72, 79, 82, 84, 89, 97, 109, 110, 110, 114, 120, 121, 133, 133, 143, 146, 148, 152, 157, 187, 189, 193, 194, 230, 239, 247, 247, 279, 279, 294, 300, 366, 367, 371, 385], "ζ = 1/2*": [44, 45, 52, 57, 64, 70, 76, 80, 83, 85, 85, 88, 94, 102, 104, 110, 113, 116, 116, 124, 127, 140, 142, 149, 158, 164, 191, 192, 194, 197, 231, 238, 248, 249, 274, 281, 286, 289, 369, 370, 376, 384], "ζ = 1": [43, 54, 59, 63, 69, 70, 76, 76, 81, 85, 86, 92, 95, 101, 102, 105, 111, 124, 127, 127, 129, 131, 142, 145, 155, 169, 191, 194, 199, 200, 232, 239, 248, 254, 271, 274, 281, 296, 370, 371, 381, 386]}}, "density_of_states": {"bin_width_cm-1": 20, "percent_of_modes": [0, 2, 8, 11, 11, 11, 9, 9, 1, 9, 1, 4, 5, 5, 5, 0, 0, 0, 7, 2]}, "mean_frequency_cm-1": 165, "mean_frequency_by_element_cm-1": {"Sr": 105, "Ge": 211, "Se": 130, "S": 238}, "debye_temperature_of_the_mean_frequency_K": 317, "widest_gap_cm-1": 60, "branch_groups": [{"branches": 26, "range_cm-1": [0, 169], "kinetic_energy_percent": {"Sr": 43, "Se": 37, "Ge": 11}}, {"branches": 4, "range_cm-1": [187, 202], "kinetic_energy_percent": {"S": 79, "Se": 11}}, {"branches": 4, "range_cm-1": [230, 259], "kinetic_energy_percent": {"S": 52, "Se": 27, "Ge": 13}}, {"branches": 4, "range_cm-1": [267, 305], "kinetic_energy_percent": {"S": 43, "Ge": 33, "Se": 19}}, {"branches": 4, "range_cm-1": [365, 392], "kinetic_energy_percent": {"S": 70, "Ge": 29}}], "zero_point_energy_meV_per_atom": 30.8, "vibrational_free_energy_meV_per_atom": {"50 K": 30, "100 K": 25, "200 K": 4, "298 K": -29, "600 K": -170, "1000 K": -417}, "vibrational_entropy_J_per_K_mol_atoms": {"50 K": 5.0, "100 K": 13.6, "200 K": 26.9, "298 K": 36.0, "600 K": 52.8, "1000 K": 65.4}, "isochoric_heat_capacity_J_per_K_mol_atoms": {"50 K": 8.8, "100 K": 16.2, "200 K": 21.7, "298 K": 23.3, "600 K": 24.5, "1000 K": 24.8}, "isochoric_specific_heat_at_298_K_J_per_g_K": 0.347, "mean_on_site_force_constant_N_per_m": {"Sr": 70, "Ge": 246, "Se": 101, "S": 124}, "rms_displacement_along_one_axis_at_298_K_Å": {"Sr": 0.119, "Ge": 0.095, "Se": 0.112, "S": 0.106}, "rms_displacement_along_one_axis_at_0_K_Å": {"Sr": 0.047, "Ge": 0.041, "Se": 0.046, "S": 0.054}, "rms_displacement_by_axis_at_298_K_Å": {"Sr": {"a": 0.122, "b": 0.121, "c": 0.114}, "Ge": {"a": 0.093, "b": 0.101, "c": 0.091}, "Se": {"a": 0.101, "b": 0.125, "c": 0.108}, "S": {"a": 0.108, "b": 0.105, "c": 0.104}}}, "ground_state": {"method": "r²SCAN+rVV10", "program": "dft", "energy_above_hull_meV_per_atom": 0, "magnetic_order": "none"}, "notes_on_the_results": {"notes": ["For the interpolation, each force constant, apart from the dipoles' part, which is summed by Ewald's method, is shared among its pair's periodic images, with weights that fall as the seventh power of their distance, and the shares are then adjusted to meet Born and Huang's conditions of rotational invariance and zero stress. That leaves the modes at the superlattice's own wavevectors as they were calculated.", "The zone's boundary is listed only where a wave doubles the cell. The softest mode there has 39% of its kinetic energy on Se, 34% on Sr, 15% on Ge and 12% on S, and moves the atoms mostly along b. Se moves furthest.", "The dispersion's lines are in the reciprocal axes of the conventional cell, and run from Γ up to the wave that doubles the primitive cell. A point with * is interpolated, which is least sure for the lowest branches, and can make a real mode imaginary, or an imaginary one real. At ζ = 0 the longitudinal modes have their shift for that direction."]}, "run_times": {"this_property": ["r²SCAN+rVV10 single point (14 atoms, 64 k-points): 33 s on 4 vCPUs (AMD EPYC).", "r²SCAN+rVV10 single point, 107 runs: from 12 s (14 atoms, 64 k-points) to 35 s (28 atoms, 32 k-points) on 16 vCPUs (AMD EPYC), summing to 41 min.", "r²SCAN DFPT permittivity and Born charges with their ground state (14 atoms, 48 k-points, further k-points of its own for the field's response): 27 s on 16 vCPUs (AMD EPYC).", "phonopy, phonon spectrum and thermal properties from given force constants (14 atoms): 3 s on 4 vCPUs (AMD EPYC).", "phonopy, phonon spectrum and thermal properties from given force constants (14 atoms): 14 s on 1 vCPU (Intel Xeon).", "phonopy, phonon density of states from given force constants (14 atoms): 3 s on 1 vCPU (Intel Xeon).", "phonopy, phonon dispersion from given force constants (14 atoms): 1 s on 1 vCPU (Intel Xeon).", "Together these used 11 vCPU-hours."]}}